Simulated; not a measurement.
{"formula": "Ce2BiN", "space_group": "P4/nmm", "property": "electric field gradients and quadrupole couplings", "method": {"name": "r²SCAN+rVV10", "program": "dft", "known_error": "In our tests on 74 crystals, none a known magnet or with a U, 83 quadrupole couplings lay typically 10% from the measured ones, but small ones can be far off, and in four salts with nearly degenerate d orbitals Fe's Mössbauer splittings were mostly 1.6 to 3 times too large."}, "notes": ["The gradients are for atoms at rest. Vzz is the tensor's principal value of largest size. A coupling is the size of eQVzz/h, for the isotope's tabulated quadrupole moment Q (Stone, IAEA, INDC(NDS)-0833, 2021, and for Bi arXiv:2503.19488). A site's number counts its element's sites in the structure's order. The gradients are calculated with harder PAW data than usual, which can change the gradients at elements other than Bi by about a tenth.", "Spin–orbit coupling is left out, which can move the gradients at and beside Ce and Bi. In our tests it moved some heavy elements' by next to nothing, and Bi's in Bi₂Se₃ by over half.", "The gradients are those of the magnetic state, whose order, uneven filling of the orbitals or slight distortion can give a site a gradient or an asymmetry that the structure's symmetry forbids. Where it makes a site's atoms differ, the largest is given. An NQR line leaves out the hyperfine field of that order, which would split it.", "The remaining notes are on the crystal's structure and ground state.", "r²SCAN leaves the 4f electron of trivalent Ce at the Fermi level, which can make an insulator a metal. A partly filled 4f shell has several states in r²SCAN, and a calculation can end in one that is up to 0.1 eV per atom above the lowest.", "r²SCAN+rVV10 can give a metal moments that are too large, or that the real one lacks, and can choose the wrong order."], "caution": "Some of these results are doubtful; see the notes after them.", "values": {"sites": {"Ce1": {"Vzz_1e21_V_per_m2": null}, "Ce2": {"Vzz_1e21_V_per_m2": null}, "Bi": {"Vzz_1e21_V_per_m2": 5.82, "asymmetry": 0.18, "Vzz_axis": "along c (along its bonds to Ce and N)", "isotope": "209Bi", "quadrupole_coupling_size_MHz": 59.4, "highest_NQR_line_MHz": 9.87}, "N": {"Vzz_1e21_V_per_m2": -0.95, "asymmetry": 0.2, "isotope": "14N", "quadrupole_coupling_size_MHz": 0.468, "highest_NQR_line_MHz": 0.374}}}, "structure": {"origin_choice": 2, "cell": {"a": 4.709, "c": 9.324}, "sites": [["Ce", "2a", 0.75, 0.25, 0], ["Ce", "2c", 0.25, 0.25, 0.3276], ["Bi", "2c", 0.25, 0.25, 0.6997], ["N", "2c", 0.25, 0.25, 0.0876]], "relaxed_in": "r²SCAN+rVV10", "starting_structure": "a calculated one from the Materials Project"}, "ground_state": {"method": "r²SCAN+rVV10", "program": "dft", "energy_above_hull_meV_per_atom": 0, "magnetic_order": "ferromagnetic", "kind_of_order_is_decided_in_this_method": false}, "notes_on_the_results": {"notes": ["In 10²¹ V/m², Vzz comes out as +16.2 (asymmetry 0.10) at Ce1 and −15.7 (asymmetry 0.02) at Ce2. That isn't given as a value, since the f shell may be partly filled, and this calculation can't be relied on for which of its orbitals are filled.", "By Löwdin's projections, Bi's p orbital along the axis of Vzz holds 1.30 electrons, and the two across it 1.29 each on average. These counts move charge from anions to cations, so they compare only between sites with like neighbours, and to about 0.03 electron. In our tests an imbalance of under 0.2 electron followed the gradient poorly.", "At N, a coarser mesh of k-points may change the gradient by up to a quarter, or by 0.04 × 10²¹ V/m² where it is small.", "The remaining notes are on the crystal's structure and ground state.", "The magnetic order is undecided, since the lowest states are too close to rank with confidence.", "A distortion to a lower symmetry shifts atoms by up to 0.02 Å, which is averaged out in the structure that is given."]}, "run_times": {"this_property": ["r²SCAN+rVV10 single point with electric field gradients, 2 runs (16 atoms, spin-polarised, 800 eV cutoff): 9.3 min (216 k-points) and 24 min (450 k-points) on 16 vCPUs (AMD EPYC).", "r²SCAN+rVV10 single point (16 atoms, 256 k-points, spin-polarised): 3.6 min on 16 vCPUs (AMD EPYC).", "Together these used 9.8 vCPU-hours."]}}